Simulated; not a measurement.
{"formula": "Ca(VO)2(PO4)2·4H2O", "space_group": "P1", "property": "magnetic ground state among collinear orders", "method": {"name": "r²SCAN+U (U = 1 eV on V)", "program": "dft", "known_error": "On oxides and halides with a U in our tests, it told rightly whether a magnet has a net moment or is an antiferromagnet in 158 of 184, missed measured ordered moments by 0.3 μB on average, and gave an order to 10 of 11 that really have none. Its competing phases and elements may have used one too. Put on one zero, their energies agreed within 0.13 meV per atom in nine of ten, but about one magnetic run in fifty ended in another state."}, "notes": ["The moments are spins alone, and a site's is that within a sphere whose radius is about 0.4 of its atom's shortest bond.", "A label such as V1 counts that element's sites, in the structure's order.", "A U can give moments to a compound with one d electron that really has none, as it does the metal SrVO₃, and VO₂, whose ions really pair."], "caution": "Some of these results are doubtful; see the notes after them.", "structure": {"cell": {"a": 6.343, "b": 6.34, "c": 6.6, "alpha": 72.9, "beta": 85.94, "gamma": 89.7}, "sites": [["Ca", "1a", -0.01, -0.0043, -0.0034], ["V", "1a", 0.206, 0.5335, 0.3622], ["V", "1a", 0.6956, 0.9661, 0.5416], ["H", "1a", 0.1087, 0.5596, 0.9425], ["H", "1a", 0.2989, 0.7265, 0.8581], ["H", "1a", 0.3391, 0.2174, 0.0672], ["H", "1a", 0.3481, 0.2858, 0.8155], ["H", "1a", 0.5467, 0.9977, 0.9304], ["H", "1a", 0.6056, 0.7549, 0.0399], ["H", "1a", 0.8198, 0.469, 0.827], ["H", "1a", 0.8355, 0.4012, 0.077], ["P", "1a", 0.1962, 0.0015, 0.4631], ["P", "1a", 0.6968, 0.5018, 0.4464], ["O", "1a", -0.0005, 0.9774, 0.6214], ["O", "1a", 0.1722, 0.8594, 0.3121], ["O", "1a", 0.2017, 0.6625, 0.9832], ["O", "1a", 0.1996, 0.4609, 0.6148], ["O", "1a", 0.2256, 0.2383, 0.3134], ["O", "1a", 0.346, 0.1603, 0.9438], ["O", "1a", 0.3846, 0.9281, 0.5984], ["O", "1a", 0.5178, 0.5759, 0.2946], ["O", "1a", 0.6527, 0.8838, 0.9197], ["O", "1a", 0.6681, 0.2613, 0.5815], ["O", "1a", 0.7057, 0.6364, 0.6066], ["O", "1a", 0.7401, 0.0263, 0.2884], ["O", "1a", 0.8971, 0.3783, 0.9462], ["O", "1a", 0.9004, 0.5401, 0.2961]], "relaxed_in": "r²SCAN+U (U = 1 eV on V)", "starting_structure": "a calculated one from the Materials Project"}, "values": {"magnetic_order": "ferromagnetic", "kind_of_order_is_decided_in_this_method": false, "net_moment_μB_per_formula_unit": 2.0, "magnetisation_T": 0.092, "site_moments_μB": {"V1": 0.71, "V2": 0.72, "O4": -0.12, "O12": -0.11}, "list_of_orders": [{"order": "parallel spins", "energy_meV_per_magnetic_atom": 0}, {"order": "spins opposed in none of the V1–V2 pairs at 4.55 Å, none at 4.59 Å, none at 4.68 Å and all at 5.96 Å", "energy_meV_per_magnetic_atom": 0.0}, {"order": "spins opposed in all of the V1–V2 pairs at 4.55 Å, none at 4.59 Å, half at 4.68 Å and none at 5.96 Å", "energy_meV_per_magnetic_atom": 0.1}, {"order": "spins opposed in all of the V1–V2 pairs at 4.55 Å, none at 4.59 Å, half at 4.68 Å and all at 5.96 Å", "energy_meV_per_magnetic_atom": 0.1}]}, "ground_state": {"method": "r²SCAN+U", "program": "dft", "energy_above_hull_meV_per_atom": 0}, "notes_on_the_results": {"notes": ["By their coarse meshes of k-points, the list's energies can be several meV off.", "The lowest orders that were compared lie within 1 meV per magnetic atom of each other, so in this method the crystal would order only below about 10 K, if at all, unless other pairs of spins couple more strongly.", "The magnetic order is undecided, since the lowest states are too close to rank with confidence. One of them has opposed spins and no net moment, and the values are for another.", "This is the lowest state found from 17 collinear starts. The list's distances and energies, per V, are from rougher runs with fewer k-points, on the structure relaxed from parallel spins. With the full k-points, and relaxed only where that promised a gain, the best other state lies within 0.1 meV per V of it. In the rougher runs, an opposed order at +0.2 meV per V has a gap in r²SCAN+U that is 0.19 eV wider than parallel spins'. The list leaves out further states, from +0.2 up.", "The electrons with a U may settle in several states, and this is the lowest that a search found in this cell."]}}